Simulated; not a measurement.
{"material": "amorphous TaYO₄ on monolayer WSe₂", "family": "amorphous insulators on monolayer channels", "design": {"channel": "WSe2", "host": "Y", "guest": "Ta", "share": 0.5, "nitrogen": 0}, "what": "one periodic stack of amorphous TaYO₄ and monolayer WSe₂, with two interfaces", "formula": "Ta19W12Y19H8O80Se24", "method": "A stack is periodic, with one perfect trigonal prismatic sheet of 12 formula units between the two faces of a film of the insulator. The film was melted and quenched alone by the learned potential PET-MAD, with every mass set to 25 u, and four hydrogens on each face, which extra anions balance (two H₂O in an oxide). Restraints kept it within 21 Å, the anions apart, and each hydrogen on an anion near its face. That potential, with D3's dispersion, laid the sheet on the film and set the stack's height. Then r²SCAN+rVV10 relaxed its atoms for up to about eight steps at Γ, and r²SCAN at one other k-point lined up the sheet and the film's middle by the potentials at their atoms. The insulator's edges are medians over 6 cells of the glass alone, which PET-MAD quenched and r²SCAN relaxed. They are from PBE0 with 1/ε∞ of exact exchange, in one snapshot of PET-MAD's zero-point and 300 K vibrations. The sheet is cut from the 2H crystal, as r²SCAN+rVV10 relaxes that. Its edges are the free sheet's in HSE06, each moved as spin–orbit coupling moves r²SCAN's. The code is our DFT code, but for the crystal, the spin–orbit shifts and the glass's ε∞, which are VASP's.", "check_against_measurements": {"summary": "This method failed its check, against 20 barriers for holes by photoemission on MoS₂ and WS₂ of one or more layers. A change of insulator was 1.31 eV off (root mean square), where 0.5 was allowed and predicting no change gives 1.28. The values were 1.0 eV off, and the worst, one each of TiO₂ and ZnO, 2.5 eV. Three changes of channel on silica were 0.95 eV off, against 0.57. Six conduction edges by internal photoemission were from 0.4 eV too low to 1.4 eV too high. These figures are from before hydrogen was tethered to the anions in the melt. The channel's gap, which the barrier for electrons subtracts, is unchecked, as are the density, the permittivity and the bonds.", "properties": {}}, "caveats": ["The barriers rest on the dipoles of the film's faces, which the potential and the assumed amount of hydrogen set, and the standard errors leave that out. The potential feels no long-range field, and nothing keeps a film unpolarised. So a stack's barriers are for the film's middle, between faces whose own can differ by 2 eV. An insulator that is grown on a sheet may meet it quite differently, and its screening of the sheet's gap isn't included.", "A stack has a gap if r²SCAN gives it over 0.3 eV at its one k-point. The others are averaged in, and the mean is unsound if they are the majority.", "By our own rule, a cell is partly crystallised if its cations' strongest Bragg peak is over half a perfect crystal's. Glassy ones have 0.15 to 0.4 of it, and some lie between.", "The hybrid's gaps of these glasses can miss those of real films by about 2 eV either way. Silica's is 9.9 eV against a measured 8.9 (Afanas'ev and Stesmans, 2000).", "The quick quench leaves defects in some films, such as molecules of water, or silicon with under four anions."], "this_stack": {"electron_barrier_ev": 1.091, "hole_barrier_ev": 3.085, "r2scan_gap_at_one_k_point_ev": 2.279}, "mean_of_all_stacks": {"electron_barrier_ev": 1.547, "hole_barrier_ev": 2.622, "percent_with_a_gap": 100.0}, "partly_crystallised": false, "strongest_bragg_peak_of_the_cations": 0.4, "closest_pair_across_without_hydrogen": {"atoms": "Se–O", "angstrom": 2.97}, "hydrogens_on_no_anion": 0, "oxygens_with_two_or_more_hydrogens": 1, "quench_ps": 13.8, "structure_from_learned_potential": {"lattice_angstrom": [[11.424, 0.0, 0.0], [-5.712, 9.894, 0.0], [0.0, 0.0, 24.754]], "sites_fractional": [["W", 0.1779, 0.6666, 0.062], ["Se", 0.8442, 0.334, 0.9942], ["Se", 0.843, 0.3322, 0.1292], ["W", 0.3439, 0.0005, 0.0617], ["Se", 0.0107, 0.6655, 0.9964], ["Se", 0.011, 0.6665, 0.1295], ["W", 0.1773, 0.1666, 0.0622], ["Se", 0.8466, 0.8346, 0.994], ["Se", 0.8425, 0.8333, 0.1284], ["W", 0.3429, 0.4989, 0.0606], ["Se", 0.0118, 0.1673, 0.9943], ["Se", 0.0097, 0.1663, 0.129], ["W", 0.5112, 0.8354, 0.0603], ["Se", 0.1763, 0.4998, 0.9944], ["Se", 0.1769, 0.4987, 0.1281], ["W", 0.5102, 0.3331, 0.0614], ["Se", 0.1769, 0.0, 0.9952], ["Se", 0.1781, 0.0004, 0.1302], ["W", 0.6788, 0.6676, 0.0602], ["Se", 0.3431, 0.3322, 0.994], ["Se", 0.3447, 0.335, 0.1287], ["W", 0.8442, 0.0008, 0.0611], ["Se", 0.5104, 0.6669, 0.9934], ["Se", 0.5116, 0.6678, 0.1257], ["W", 0.6775, 0.167, 0.0611], ["Se", 0.3423, 0.8336, 0.9942], ["Se", 0.3456, 0.8343, 0.1282], ["W", 0.8432, 0.4988, 0.0624], ["Se", 0.5099, 0.1663, 0.994], ["Se", 0.511, 0.1668, 0.1282], ["W", 0.0112, 0.834, 0.0625], ["Se", 0.6779, 0.4991, 0.9941], ["Se", 0.6764, 0.5015, 0.1284], ["W", 0.0094, 0.3324, 0.0616], ["Se", 0.6783, 0.0014, 0.9934], ["Se", 0.6771, 0.0002, 0.1278], ["Y", 0.73, 0.8855, 0.7739], ["Y", 0.4676, 0.2019, 0.6473], ["O", 0.912, 0.0972, 0.5534], ["O", 0.0919, 0.8233, 0.3613], ["Y", 0.9956, 0.2138, 0.7743], ["O", 0.4822, 0.0298, 0.5221], ["O", 0.8894, 0.5186, 0.6956], ["Y", 0.4432, 0.4226, 0.5077], ["Ta", 0.2984, 0.9091, 0.5587], ["O", 0.0156, 0.9913, 0.6205], ["O", 0.9639, 0.4196, 0.6146], ["O", 0.6837, 0.309, 0.6023], ["O", 0.3294, 0.1141, 0.7358], ["O", 0.0899, 0.6168, 0.7824], ["O", 0.6961, 0.8351, 0.5112], ["O", 0.6297, 0.2367, 0.7056], ["O", 0.5843, 0.9707, 0.7325], ["Ta", 0.5923, 0.2151, 0.294], ["Ta", 0.8732, 0.9912, 0.4936], ["O", 0.3958, 0.3179, 0.8283], ["Y", 0.1482, 0.953, 0.4391], ["O", 0.9068, 0.7955, 0.4276], ["O", 0.0566, 0.0862, 0.4644], ["O", 0.2348, 0.5546, 0.4193], ["O", 0.8124, 0.0499, 0.4362], ["Ta", 0.0394, 0.9073, 0.8271], ["O", 0.9383, 0.8683, 0.5295], ["O", 0.3333, 0.9968, 0.394], ["O", 0.2508, 0.0112, 0.8473], ["O", 0.3, 0.6269, 0.3253], ["O", 0.8409, 0.6219, 0.5687], ["Y", 0.4245, 0.764, 0.6965], ["O", 0.5819, 0.8795, 0.2528], ["Ta", 0.2883, 0.351, 0.6598], ["Ta", 0.517, 0.7336, 0.5415], ["O", 0.0722, 0.4267, 0.2736], ["Y", 0.4599, 0.6484, 0.3916], ["O", 0.8556, 0.8451, 0.8297], ["O", 0.5453, 0.1564, 0.8122], ["O", 0.2268, 0.0105, 0.5245], ["O", 0.4671, 0.0153, 0.2891], ["Y", 0.4928, 0.9863, 0.4287], ["O", 0.5877, 0.6517, 0.2476], ["O", 0.6438, 0.4279, 0.5068], ["Ta", 0.6777, 0.0121, 0.3084], ["O", 0.8078, 0.6504, 0.3256], ["O", 0.6548, 0.1189, 0.3663], ["O", 0.3626, 0.9815, 0.6256], ["O", 0.0576, 0.8284, 0.7656], ["O", 0.0386, 0.8045, 0.8908], ["Ta", 0.3907, 0.7898, 0.282], ["O", 0.1651, 0.0981, 0.3602], ["Ta", 0.9594, 0.7948, 0.5991], ["O", 0.7857, 0.1506, 0.6426], ["Ta", 0.3762, 0.1522, 0.8071], ["Ta", 0.223, 0.5844, 0.8246], ["O", 0.1163, 0.4006, 0.8127], ["Y", 0.1846, 0.5378, 0.6013], ["O", 0.3459, 0.5403, 0.8658], ["O", 0.2428, 0.8059, 0.269], ["Y", 0.8819, 0.468, 0.5411], ["O", 0.4348, 0.2464, 0.5564], ["O", 0.1876, 0.3373, 0.353], ["O", 0.0877, 0.0799, 0.7972], ["O", 0.0146, 0.5619, 0.3576], ["O", 0.7691, 0.2766, 0.5022], ["Y", 0.1454, 0.1314, 0.5603], ["O", 0.4734, 0.3968, 0.6716], ["O", 0.4598, 0.4733, 0.345], ["Ta", 0.1135, 0.4741, 0.3485], ["O", 0.3411, 0.753, 0.5603], ["O", 0.5647, 0.601, 0.5632], ["O", 0.3427, 0.5595, 0.5238], ["Y", 0.2609, 0.9841, 0.3148], ["Ta", 0.2523, 0.6538, 0.4826], ["O", 0.356, 0.6988, 0.7761], ["Ta", 0.323, 0.2869, 0.3646], ["O", 0.0935, 0.5341, 0.5196], ["O", 0.4581, 0.7774, 0.4663], ["Ta", 0.8066, 0.3145, 0.6597], ["O", 0.2076, 0.3428, 0.5908], ["O", 0.1894, 0.6643, 0.6757], ["O", 0.8004, 0.7691, 0.6377], ["O", 0.8909, 0.0064, 0.7178], ["O", 0.1554, 0.2748, 0.7113], ["Y", 0.9919, 0.1392, 0.3799], ["O", 0.5598, 0.5933, 0.4518], ["O", 0.9663, 0.3198, 0.3837], ["Y", 0.5972, 0.616, 0.6524], ["Ta", 0.0497, 0.6663, 0.7161], ["O", 0.7745, 0.0887, 0.8084], ["O", 0.3646, 0.6591, 0.2249], ["Ta", 0.5832, 0.2364, 0.5184], ["O", 0.1936, 0.6679, 0.8862], ["O", 0.5727, 0.8132, 0.6116], ["O", 0.4143, 0.2179, 0.3172], ["O", 0.8609, 0.5461, 0.4419], ["O", 0.6032, 0.3298, 0.24], ["O", 0.3555, 0.5497, 0.6565], ["O", 0.6856, 0.3656, 0.3416], ["O", 0.1142, 0.772, 0.5754], ["O", 0.7284, 0.1735, 0.267], ["O", 0.2574, 0.1709, 0.6409], ["O", 0.5575, 0.2077, 0.4444], ["Ta", 0.9283, 0.6731, 0.3792], ["O", 0.8519, 0.2742, 0.7362], ["Y", 0.7781, 0.3201, 0.4121], ["O", 0.3413, 0.2894, 0.4377], ["Y", 0.6238, 0.4961, 0.2929], ["O", 0.2326, 0.8055, 0.4724], ["Y", 0.1035, 0.0194, 0.7039], ["Ta", 0.6699, 0.1402, 0.7633], ["O", 0.5964, 0.7354, 0.7184], ["O", 0.8381, 0.0183, 0.3196], ["O", 0.0469, 0.8092, 0.6699], ["O", 0.5185, 0.8519, 0.3525], ["Y", 0.7563, 0.655, 0.4903], ["Y", 0.8086, 0.9746, 0.6337], ["H", 0.6295, 0.7508, 0.2486], ["H", 0.4955, 0.6288, 0.2357], ["H", 0.9814, 0.371, 0.2602], ["H", 0.2755, 0.5801, 0.2277], ["H", 0.1446, 0.7171, 0.885], ["H", 0.413, 0.6002, 0.8911], ["H", 0.3693, 0.3827, 0.8408], ["H", 0.9499, 0.7415, 0.9043]]}, "structure_after_r2scan": {"lattice_angstrom": [[11.424, 0.0, 0.0], [-5.712, 9.894, 0.0], [0.0, 0.0, 24.754]], "sites_fractional": [["W", 0.1885, 0.6692, 0.06], ["Se", 0.8537, 0.3363, 0.9921], ["Se", 0.8529, 0.3343, 0.1277], ["W", 0.3536, 0.0024, 0.0593], ["Se", 0.02, 0.6669, 0.9942], ["Se", 0.0211, 0.6688, 0.1278], ["W", 0.1875, 0.1693, 0.0598], ["Se", 0.8555, 0.8364, 0.9917], ["Se", 0.8526, 0.8354, 0.127], ["W", 0.353, 0.5013, 0.0588], ["Se", 0.0211, 0.1693, 0.992], ["Se", 0.0196, 0.1684, 0.1269], ["W", 0.5206, 0.8375, 0.0586], ["Se", 0.1862, 0.502, 0.992], ["Se", 0.1864, 0.5006, 0.1264], ["W", 0.5204, 0.3359, 0.0596], ["Se", 0.1863, 0.0022, 0.9924], ["Se", 0.1877, 0.0027, 0.1275], ["W", 0.6883, 0.6695, 0.0585], ["Se", 0.3536, 0.3347, 0.9917], ["Se", 0.3543, 0.3366, 0.1273], ["W", 0.8535, 0.0022, 0.0591], ["Se", 0.5202, 0.6692, 0.9913], ["Se", 0.5215, 0.6704, 0.1244], ["W", 0.6873, 0.1691, 0.0593], ["Se", 0.3527, 0.8359, 0.9916], ["Se", 0.3555, 0.8376, 0.1269], ["W", 0.853, 0.5011, 0.0606], ["Se", 0.5202, 0.1692, 0.9919], ["Se", 0.5202, 0.1684, 0.1267], ["W", 0.0204, 0.8357, 0.0601], ["Se", 0.688, 0.5016, 0.992], ["Se", 0.6864, 0.5037, 0.1271], ["W", 0.0195, 0.3352, 0.0595], ["Se", 0.6878, 0.0035, 0.9913], ["Se", 0.687, 0.0024, 0.1266], ["Y", 0.7232, 0.8877, 0.7764], ["Y", 0.4633, 0.2, 0.6484], ["O", 0.9075, 0.0936, 0.5549], ["O", 0.0889, 0.8211, 0.3634], ["Y", 0.9918, 0.2107, 0.7756], ["O", 0.4792, 0.0286, 0.5226], ["O", 0.8897, 0.5188, 0.696], ["Y", 0.4388, 0.4199, 0.5104], ["Ta", 0.2955, 0.9082, 0.5591], ["O", 0.0102, 0.9895, 0.6222], ["O", 0.9627, 0.4175, 0.616], ["O", 0.6817, 0.3054, 0.6025], ["O", 0.3275, 0.1127, 0.7352], ["O", 0.0933, 0.6207, 0.7822], ["O", 0.6937, 0.8318, 0.5117], ["O", 0.6286, 0.2377, 0.7059], ["O", 0.5766, 0.9739, 0.7347], ["Ta", 0.5902, 0.2141, 0.2943], ["Ta", 0.8687, 0.9896, 0.4945], ["O", 0.3916, 0.3228, 0.826], ["Y", 0.1444, 0.9514, 0.4405], ["O", 0.9005, 0.7945, 0.4284], ["O", 0.0522, 0.0841, 0.4655], ["O", 0.2292, 0.555, 0.4198], ["O", 0.8095, 0.0509, 0.4376], ["Ta", 0.0393, 0.9085, 0.8279], ["O", 0.9379, 0.8693, 0.5305], ["O", 0.3298, 0.9961, 0.3959], ["O", 0.2481, 0.012, 0.8479], ["O", 0.2981, 0.6239, 0.3261], ["O", 0.8393, 0.6217, 0.5689], ["Y", 0.4226, 0.7704, 0.6955], ["O", 0.5778, 0.8809, 0.2532], ["Ta", 0.2843, 0.3498, 0.6602], ["Ta", 0.5138, 0.7309, 0.5414], ["O", 0.067, 0.4228, 0.2746], ["Y", 0.4559, 0.6462, 0.3928], ["O", 0.8577, 0.8562, 0.8302], ["O", 0.5402, 0.1629, 0.8127], ["O", 0.224, 0.0112, 0.5263], ["O", 0.4642, 0.0155, 0.2909], ["Y", 0.4908, 0.9857, 0.4289], ["O", 0.5816, 0.6465, 0.2478], ["O", 0.6406, 0.4265, 0.5075], ["Ta", 0.6745, 0.0109, 0.3086], ["O", 0.802, 0.6488, 0.3266], ["O", 0.6523, 0.118, 0.3669], ["O", 0.361, 0.9793, 0.6264], ["O", 0.0514, 0.8261, 0.7662], ["O", 0.0377, 0.7994, 0.8889], ["Ta", 0.387, 0.787, 0.2825], ["O", 0.1612, 0.096, 0.3625], ["Ta", 0.9568, 0.7947, 0.5999], ["O", 0.7828, 0.1474, 0.6434], ["Ta", 0.3687, 0.155, 0.8071], ["Ta", 0.224, 0.5834, 0.8235], ["O", 0.1132, 0.4004, 0.812], ["Y", 0.1824, 0.537, 0.6022], ["O", 0.3472, 0.5356, 0.8635], ["O", 0.2399, 0.8044, 0.2714], ["Y", 0.8786, 0.4657, 0.543], ["O", 0.4339, 0.2455, 0.5579], ["O", 0.1856, 0.3366, 0.3536], ["O", 0.0959, 0.0843, 0.7959], ["O", 0.0085, 0.5586, 0.3579], ["O", 0.7675, 0.2767, 0.5022], ["Y", 0.1381, 0.1294, 0.561], ["O", 0.4688, 0.3951, 0.6725], ["O", 0.4589, 0.4719, 0.3481], ["Ta", 0.1096, 0.4731, 0.3486], ["O", 0.3372, 0.7518, 0.5606], ["O", 0.5602, 0.5985, 0.565], ["O", 0.3385, 0.5588, 0.5241], ["Y", 0.2579, 0.9835, 0.3165], ["Ta", 0.2484, 0.653, 0.4835], ["O", 0.3567, 0.6945, 0.7741], ["Ta", 0.3194, 0.2853, 0.3665], ["O", 0.0899, 0.5342, 0.5207], ["O", 0.4547, 0.7765, 0.4667], ["Ta", 0.8045, 0.3111, 0.6609], ["O", 0.2086, 0.3431, 0.5901], ["O", 0.1876, 0.6664, 0.6753], ["O", 0.7956, 0.7652, 0.6378], ["O", 0.8866, 0.0061, 0.7201], ["O", 0.1481, 0.2728, 0.7105], ["Y", 0.9888, 0.138, 0.3811], ["O", 0.5534, 0.5933, 0.4552], ["O", 0.9655, 0.3195, 0.3858], ["Y", 0.5916, 0.615, 0.6539], ["Ta", 0.0485, 0.6676, 0.7165], ["O", 0.7706, 0.091, 0.8096], ["O", 0.3617, 0.6586, 0.2248], ["Ta", 0.5813, 0.2349, 0.5191], ["O", 0.198, 0.6682, 0.8851], ["O", 0.5675, 0.813, 0.6108], ["O", 0.4102, 0.2178, 0.3186], ["O", 0.8575, 0.5462, 0.4425], ["O", 0.598, 0.3272, 0.2406], ["O", 0.3522, 0.5491, 0.6572], ["O", 0.6826, 0.3638, 0.3422], ["O", 0.1119, 0.772, 0.5765], ["O", 0.7258, 0.1731, 0.2675], ["O", 0.2532, 0.1699, 0.641], ["O", 0.5563, 0.207, 0.445], ["Ta", 0.9233, 0.6722, 0.3799], ["O", 0.8488, 0.2729, 0.7367], ["Y", 0.7768, 0.3201, 0.4126], ["O", 0.3369, 0.2891, 0.4398], ["Y", 0.6182, 0.4924, 0.2936], ["O", 0.23, 0.8061, 0.4744], ["Y", 0.1015, 0.0203, 0.7049], ["Ta", 0.6646, 0.143, 0.7656], ["O", 0.5997, 0.7484, 0.7157], ["O", 0.8344, 0.0164, 0.3209], ["O", 0.0448, 0.8102, 0.6705], ["O", 0.515, 0.8504, 0.353], ["Y", 0.7526, 0.6527, 0.4912], ["Y", 0.8027, 0.9691, 0.6362], ["H", 0.6335, 0.7449, 0.2461], ["H", 0.4919, 0.6306, 0.2352], ["H", 0.9789, 0.3769, 0.2579], ["H", 0.2721, 0.5791, 0.2261], ["H", 0.1508, 0.7195, 0.8846], ["H", 0.4163, 0.5953, 0.8883], ["H", 0.3688, 0.3896, 0.8402], ["H", 0.9504, 0.73, 0.9014]]}, "definitions": "The barrier for holes is the channel's valence edge less the insulator's, and that for electrons is the insulator's conduction edge less the channel's. By our own rule, the glass's valence edge passes over one filled level for every 20 anions, which in oxides usually puts it 0.2 to 0.7 eV under the highest, and with nitrogen can put it further. Its conduction edge passes over up to as many empty levels that are spread over fewer than ten atoms.", "run_times": ["r²SCAN and HSE06 on the channel in our DFT code, 2 runs (3 to 12 atoms): 24 to 45 s each on 16 vCPUs (AMD EPYC, Intel Xeon).", "melt, quench and vibrations of the glass with PET-MAD, 6 runs (96 atoms): 1,339 to 1,531 s each on 4 vCPUs (AMD EPYC).", "r²SCAN relaxation of the glass in our DFT code, 6 runs (96 atoms): 94 to 526 s each on 16 vCPUs (AMD EPYC, Intel Xeon).", "levels of the glass in our DFT code, once with HSE06 and twice with dielectric-dependent PBE0, 6 runs (96 atoms): 187 to 313 s each on 16 vCPUs (AMD EPYC, Intel Xeon).", "melt and quench of the film with PET-MAD, 16 runs (126 atoms): 1,295 to 3,818 s each on 4 vCPUs (AMD EPYC).", "relaxation of the sheet on the film with PET-MAD and D3, 16 runs (162 atoms): 469 to 949 s each on 4 vCPUs (AMD EPYC).", "r²SCAN+rVV10 relaxation of the stack in our DFT code, 16 runs (162 atoms): 74 to 158 s each on 16 vCPUs (AMD EPYC)."]}